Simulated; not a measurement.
{"formula": "GdAs", "space_group": "Fm-3m", "property": "relaxed structure and ground state", "method": {"name": "r²SCAN+D4", "program": "dft", "in_general": "The crystal is relaxed with density functional theory in a plane-wave PAW code, using r²SCAN+D4, with spin. That is r²SCAN, a meta-GGA functional, with the D4 correction for dispersion forces. DFT starts from a learned potential's guess (PET-MAD or PET-OMat) where that lies near the starting structure, and from the starting structure too where the guess goes far. A few collinear magnetic orders are tried wherever a moment survives, and the relaxation keeps the starting symmetry unless such an order lowers it. All this is at 0 K, for perfectly ordered crystals, without zero-point energy, spin–orbit coupling or a Hubbard U. D4 adds an attraction between pairs of atoms, whose strength goes by their elements, their numbers of neighbours and their estimated charges, and a term for triples. For many elements the pairs' strength can change abruptly with the number of neighbours, which put steps of up to 40 meV per atom in the energies of their measured crystals as we scaled the cells. Such steps turned up with Be, Na, Mg, K, Ca, Cr, Mn, Fe, Co, Ni, Rb, Sr, Tc, Ru, Pd, In, Sn, Cs, Ba, Eu, Re, Os, Tl and Pb, though seldom with some of them. Smaller ones, of up to about 7 meV per atom, also turned up with some of the other elements, most often Mo and W."}, "caution": "Some of these results are doubtful; see the notes after them.", "structure": {"cell": {"a": 5.868}, "sites": [["Gd", "4a", 0, 0, 0], ["As", "4b", 0.5, 0.5, 0.5]], "relaxed_in": "r²SCAN+D4", "starting_structure": "a measured one from the Crystallography Open Database", "before_relaxation": {"space_group": "Fm-3m", "cell": {"a": 5.854}, "sites": [["Gd", "4a", 0, 0, 0], ["As", "4b", 0.5, 0.5, 0.5]]}}, "values": {"volume_Å3_per_atom": 25.26, "density_g_per_cm3": 7.63, "formation_energy_eV_per_atom": -1.761, "band_gap_eV": 0.0, "magnetic_order": "antiferromagnetic", "net_spin_moment_μB_per_formula_unit": 0.0, "largest_atomic_spin_moment_μB": 7.03}, "measured": ["Measured at an unlisted temperature: a = 5.854 Å (Wyckoff, Crystal Structures, volume 1, 1963; COD 9008637). The relaxed volume is 0.7% larger."], "notes_on_the_results": {"notes": ["Relaxed GdAs: space group Fm-3m, 2 atoms in the primitive cell, 25.26 Å³ per atom, 7.63 g/cm³", "Neighbours: Gd has 6 As at 2.93 Å [GdAs₆ octahedron]. As has 6 Gd at 2.93 Å.", "Formation energy: −1.761 eV per atom, from ferromagnetic hcp Gd (space group P6_3/mmc) and grey As (space group R-3m).", "Magnetism: undecided, since the lowest states are too close to rank with confidence. One has a net moment of 7.0 μB per formula unit, and the results here are for another, which is antiferromagnetic, with no net moment. Spins are opposed in half of the Gd–Gd pairs at 4.15 Å and in all at 5.87 Å. The spins form alternating (111) layers, 3.4 Å apart. The moments within atomic spheres, whose radii are about 0.4 of each atom's shortest bond and so grow with it, are Gd ±7.03 μB.", "This is the lowest state found from four collinear starts. On the structure relaxed from parallel spins, rougher runs with fewer k-points give the states these energies in meV per Gd, by the share of Gd–Gd pairs that are opposed: this order (half at 4.15 Å and all at 5.87 Å), −4.2; parallel, 0; 2/3 at 4.15 Å and 1/3 at 5.87 Å, +1.6; 2/3 at 4.15 Å and none at 5.87 Å, +2.8. With each relaxed and with the full k-points, this state lies 3.8 meV per Gd below parallel spins.", "Band gap (r²SCAN+D4): none, as the valence and conduction bands overlap, by at least 0.43 eV. The density of states at the Fermi level, averaged over about 0.1 eV, is 0.08 per eV per atom."]}, "run_times": {"this_calculation": ["r²SCAN+D4 single point, 7 runs (spin-polarised): from 3 s (2 atoms, 6×6×6 k-mesh) to 10 s (8 atoms, 432 k-points, light settings) on 4 vCPUs (AMD EPYC), summing to 37 s.", "r²SCAN+D4 relaxation, 2 runs (2 atoms, spin-polarised): 7 s (12×12×12 k-mesh, 4 steps) and 7 s (16×16×16 k-mesh, 2 steps) on 4 vCPUs (AMD EPYC).", "r²SCAN+D4 relaxation (4 atoms, 2,048 k-points, spin-polarised, 4 steps): 26 s on 16 vCPUs (AMD EPYC).", "r²SCAN+D4 single point with band energies, 3 runs (4 atoms, 2,048 k-points, spin-polarised): from 9 s (bands at 213 k-points) to 22 s (bands at 739 k-points) on 16 vCPUs (AMD EPYC), summing to 40 s.", "Together these used 21 vCPU-minutes."]}}